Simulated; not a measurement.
{"formula": "C6H5FN2O", "space_group": "P2_1/c", "property": "orbital make-up of the electronic states", "method": {"name": "r²SCAN+rVV10, with Löwdin's projections of the states", "program": "our DFT code", "known_error": "In our tests on 61 crystals, our DFT code and VASP agreed within 0.05 eV on a centre and 1 point on a share nine times in ten, but another choice of orbitals often changes a share by 10 to 60% of itself, and typically moves a centre by 0.1 eV, or by 0.3 for an early metal's d and 0.7 for a metal's p."}, "notes": ["Our DFT code projects the states on free atoms' orbitals, made orthogonal by Löwdin's method, and our own script averages over energy, so counts and shares are approximate.", "A shell's centre is the mean energy of the middle 80% of its filled states, over all its element's atoms, and its marks are the means around their 10% and 90% points. Its count includes its share of the bonds, so a formally empty shell has one too.", "Energies are from the valence-band top, and states are counted down to −12 eV. A shell may have gaps between its marks, so its centre is a mean and needn't be a level. Weight in a distant band can pull a mark far out, and the centre too.", "The shares of the highest filled and the lowest empty state are means over any states that are degenerate with them. Those within 0.3 eV can differ, since a flatter band nearby can outweigh that state.", "The rest of the states lies in shells that aren't named, such as most elements' outer s, or in no orbital, as between the atoms.", "The remaining notes are on the crystal's structure and ground state.", "In a crystal of molecules, the gap in r²SCAN+rVV10 was typically 35 to 45% narrower than by G₀W₀ in our tests."], "caution": "Some of these results are doubtful; see the notes after them.", "values": {"filled_shells": {"C 2p": {"electrons_per_atom": 2.7, "centre_eV": -5.28, "lower_mark_eV": -10.0, "upper_mark_eV": -1.3}, "H 1s": {"electrons_per_atom": 0.6, "centre_eV": -6.27, "lower_mark_eV": -10.1, "upper_mark_eV": -3.2}, "O 2p": {"electrons_per_atom": 4.5, "centre_eV": -4.45, "lower_mark_eV": -8.5, "upper_mark_eV": -0.5}, "N 2p": {"electrons_per_atom": 3.4, "centre_eV": -4.1, "lower_mark_eV": -8.8, "upper_mark_eV": -0.9}, "F 2p": {"electrons_per_atom": 5.3, "centre_eV": -6.19, "lower_mark_eV": -9.7, "upper_mark_eV": -3.8}}, "shares_within_0.3_eV_of_the_valence_band_top_percent": {"C 2p": 52, "O 2p": 27, "N 2p": 18, "F 2p": 2, "the rest": 1}, "shares_within_0.3_eV_of_the_conduction_band_bottom_percent": {"C 2p": 57, "N 2p": 34, "O 2p": 5, "the rest": 3}, "shares_of_the_highest_filled_state_percent": {"C 2p": 53, "O 2p": 24, "N 2p": 19, "F 2p": 2, "the rest": 1}, "shares_of_the_lowest_empty_state_percent": {"C 2p": 59, "N 2p": 33, "O 2p": 4, "the rest": 3}}, "structure": {"cell": {"a": 7.747, "b": 8.455, "c": 8.88, "beta": 89.44}, "sites": [["C", "4e", 0.008, 0.2319, 0.3242], ["C", "4e", 0.1458, 0.2492, 0.4333], ["C", "4e", 0.2057, 0.1045, 0.9836], ["C", "4e", 0.3373, 0.122, 0.5834], ["C", "4e", 0.3384, 0.1007, 0.0872], ["C", "4e", 0.4092, 0.241, 0.1397], ["H", "4e", 0.0422, 0.6137, 0.1972], ["H", "4e", 0.1487, -0.0036, 0.9419], ["H", "4e", 0.1874, 0.5755, 0.9003], ["H", "4e", 0.3859, -0.0115, 0.1286], ["H", "4e", 0.5139, 0.2449, 0.2191], ["O", "4e", 0.172, 0.6787, 0.8475], ["N", "4e", 0.0437, 0.6457, 0.7468], ["N", "4e", 0.2136, 0.1124, 0.4844], ["F", "4e", 0.3967, 0.5183, 0.1323]], "relaxed_in": "r²SCAN+rVV10", "starting_structure": "a measured one from the Crystallography Open Database"}, "ground_state": {"method": "r²SCAN+rVV10", "program": "our DFT code", "energy_above_hull_meV_per_atom": 389, "magnetic_order": "none"}, "notes_on_the_results": {"notes": ["What a shell has below the lowest energy that is counted, as in the 2s bands of N, O and F, is left out, so its count can be short. That limit may run through a band here, so the marks and centres of C 2p and H 1s may depend on it.", "The remaining notes are on the crystal's structure and ground state.", "Its volume ends 8% smaller than in the measured structure from which it began. The calculation leaves out thermal and zero-point expansion."]}, "run_times": {"this_property": ["Our DFT code, r²SCAN+rVV10 single point with density of states (60 atoms, 36 k-points, 7×7×7 k-mesh for the density of states): 87 s on 16 vCPUs (Intel Xeon)."]}}